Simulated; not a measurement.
{"formula": "Co(HSeO3)2·2H2O", "space_group": "P2_1/c", "property": "phonon spectrum", "method": {"name": "harmonic phonons by finite displacements in r²SCAN+U+rVV10", "program": "The DFT code for the forces and phonopy 4.13 for the interpolation, with our own scripts for the force constants and sums", "known_error": "In our tests of r²SCAN on magnetic insulators, mostly with a U, the highest optical frequency at Γ, without any longitudinal shift, was typically 1% from the measured one and at worst 35% (17 crystals), and the entropy, which lacks the spins' part, up to 22% too low (4)."}, "notes": ["The force constants are from frozen waves at 8 distinct wavevectors, on a superlattice that is at least 13 Å across.", "The LO–TO splitting is from Born charges and ε∞ found by perturbation theory with PBEsol+U, on the crystal as relaxed in PBEsol+U, with a U of 3.32 eV on Co, so the longitudinal modes and the highest frequency are less sure than the rest.", "The optical frequencies at Γ are without the shift of the longitudinal modes.", "The sums over the modes are given whether or not the crystal survives to each temperature, and leave out anharmonicity, thermal expansion and the spins' part.", "An instability between the calculated wavevectors could be missed, as could a weak one to a uniform strain.", "The Debye temperature is that of a Debye spectrum with the same mean frequency, and can lie far from the usual one, which rests on the sound waves.", "The dispersion's lines are in the reciprocal axes of the conventional cell, and run from Γ up to the wave that doubles the primitive cell. A point with * is interpolated, which is least sure for the lowest branches, and can make a real mode imaginary. At ζ = 0 the longitudinal modes have their shift for that direction. Only the lowest and the highest modes are listed, and … stands for the rest.", "Wavevectors q are in the reciprocal axes of the conventional cell.", "The remaining notes are on the crystal's structure and ground state.", "In our tests on oxides, the gap in r²SCAN with a U missed measured ones by 0.5 eV on average, and was about as often too wide as too narrow.", "r²SCAN+U+rVV10 can choose the wrong magnetic order, or give one to a crystal that really has none."], "caution": "The crystal's structure or ground state is in some doubt; see the notes after the results.", "structure": {"cell": {"a": 7.067, "b": 6.795, "c": 8.318, "beta": 120.32}, "sites": [["Co", "2a", 0, 0, 0], ["H", "4e", 0.1178, 0.2149, 0.3746], ["H", "4e", 0.2089, 0.161, 0.5853], ["H", "4e", 0.5051, 0.0287, 0.2371], ["Se", "4e", 0.333, 0.7355, 0.39], ["O", "4e", 0.0795, 0.6794, 0.3447], ["O", "4e", 0.2008, 0.2324, 0.0034], ["O", "4e", 0.2896, 0.5669, 0.7545], ["O", "4e", 0.3451, 0.5452, 0.2441]], "relaxed_in": "r²SCAN+U+rVV10 (U = 2.3 eV on Co)", "starting_structure": "a calculated one from the Materials Project"}, "values": {"has_imaginary_modes": false, "highest_frequency_cm-1": 3557, "optical_frequencies_at_gamma_cm-1": [62, 67, 81, 83, 84, 89, 98, 115, 117, 117, 122, 133, 138, 139, 147, 153, 158, 165, 181, 196, 200, 209, 212, 213, 214, 223, 230, 232, 251, 267, 271, 285, 295, 302, 320, 322, 323, 324, 341, 341, 341, 354, 363, 367, 370, 378, 382, 484, 488, 492, 505, 577, 579, 588, 593, 595, 599, 620, 637, 731, 738, 746, 746, 753, 756, 761, 783, 783, 787, 800, 808, 835, 836, 841, 844, 895, 899, 902, 915, 1126, 1129, 1155, 1162, 1618, 1631, 1639, 1639, 3184, 3185, 3189, 3191, 3211, 3213, 3228, 3236, 3523, 3529, 3529, 3531], "highest_longitudinal_frequency_at_gamma_cm-1": 3557, "frequencies_at_zone_boundary_cm-1": {"q = (0, 0, 1/2)": [40, 40, 57, 57, 70, 70, 82, 82, 94, 94, 103, 103, 116, 116, 136, 136, 146, 146, 160, 160, 175, 175, 200, 200, 206, 206, 210, 210, 220, 220, 254, 254, 264, 264, 295, 295, 315, 315, 326, 326, 332, 332, 340, 340, 357, 357, 368, 368, 380, 380, 495, 495, 502, 502, 577, 577, 597, 597, 604, 604, 632, 632, 738, 738, 743, 743, 755, 755, 768, 768, 791, 791, 812, 812, 838, 838, 846, 846, 899, 899, 912, 912, 1127, 1127, 1161, 1161, 1627, 1627, 1636, 1636, 3190, 3190, 3196, 3196, 3212, 3212, 3244, 3244, 3524, 3524, 3539, 3539], "q = (1/2, 0, 0)": [40, 59, 61, 73, 76, 85, 87, 92, 93, 101, 102, 104, 111, 122, 127, 129, 140, 146, 153, 162, 164, 177, 183, 196, 204, 208, 211, 220, 225, 227, 234, 262, 268, 270, 278, 297, 313, 314, 321, 323, 337, 343, 345, 352, 354, 355, 364, 374, 380, 399, 477, 491, 496, 518, 580, 582, 582, 585, 585, 608, 616, 642, 731, 747, 752, 755, 756, 762, 763, 770, 796, 799, 803, 812, 818, 836, 852, 858, 892, 894, 905, 953, 1128, 1132, 1156, 1167, 1618, 1631, 1638, 1639, 3188, 3188, 3190, 3191, 3208, 3224, 3239, 3265, 3525, 3525, 3529, 3538], "q = (1/2, 1/2, 0)": [46, 46, 62, 62, 81, 81, 91, 91, 103, 103, 105, 105, 118, 118, 124, 124, 150, 150, 163, 163, 167, 167, 186, 186, 204, 204, 211, 211, 218, 218, 257, 257, 270, 270, 290, 290, 320, 320, 325, 325, 329, 329, 349, 349, 361, 361, 368, 368, 378, 378, 488, 488, 497, 497, 572, 572, 587, 587, 608, 608, 627, 627, 734, 734, 751, 751, 771, 771, 773, 773, 795, 795, 802, 802, 833, 833, 852, 852, 893, 893, 922, 922, 1143, 1143, 1152, 1152, 1624, 1624, 1641, 1641, 3191, 3191, 3196, 3196, 3217, 3217, 3229, 3229, 3525, 3525, 3538, 3538], "q = (0, 1/2, 1/2)": [46, 46, 56, 56, 63, 63, 84, 84, 90, 90, 110, 110, 118, 118, 128, 128, 149, 149, 167, 167, 168, 168, 193, 193, 210, 210, 215, 215, 229, 229, 246, 246, 267, 267, 286, 286, 319, 319, 325, 325, 338, 338, 343, 343, 364, 364, 366, 366, 372, 372, 490, 490, 499, 499, 580, 580, 581, 581, 614, 614, 628, 628, 740, 740, 744, 744, 762, 762, 778, 778, 793, 793, 816, 816, 833, 833, 843, 843, 899, 899, 909, 909, 1142, 1142, 1150, 1150, 1627, 1627, 1638, 1638, 3192, 3192, 3199, 3199, 3219, 3219, 3223, 3223, 3526, 3526, 3540, 3540], "q = (0, 1/2, 0)": [52, 52, 55, 55, 76, 76, 91, 91, 98, 98, 100, 100, 106, 106, 126, 126, 152, 152, 158, 158, 179, 179, 192, 192, 210, 210, 213, 213, 222, 222, 254, 254, 268, 268, 291, 291, 312, 312, 329, 329, 330, 330, 349, 349, 360, 360, 370, 370, 372, 372, 487, 487, 500, 500, 577, 577, 589, 589, 614, 614, 628, 628, 736, 736, 747, 747, 770, 770, 776, 776, 785, 785, 821, 821, 835, 835, 846, 846, 895, 895, 910, 910, 1146, 1146, 1149, 1149, 1625, 1625, 1641, 1641, 3185, 3185, 3202, 3202, 3214, 3214, 3227, 3227, 3526, 3526, 3541, 3541], "q = (1/2, 0, 1/2)": [54, 54, 64, 64, 76, 76, 85, 85, 103, 103, 105, 105, 119, 119, 130, 130, 149, 149, 154, 154, 166, 166, 187, 187, 206, 206, 212, 212, 219, 219, 256, 256, 265, 265, 293, 293, 317, 317, 323, 323, 334, 334, 352, 352, 356, 356, 369, 369, 387, 387, 484, 484, 504, 504, 581, 581, 583, 583, 606, 606, 623, 623, 738, 738, 754, 754, 756, 756, 777, 777, 788, 788, 807, 807, 840, 840, 848, 848, 899, 899, 920, 920, 1129, 1129, 1165, 1165, 1627, 1627, 1636, 1636, 3189, 3189, 3193, 3193, 3203, 3203, 3254, 3254, 3526, 3526, 3533, 3533], "q = (1/2, 1/2, 1/2)": [59, 59, 64, 64, 74, 74, 83, 83, 98, 98, 113, 113, 115, 115, 124, 124, 144, 144, 164, 164, 178, 178, 180, 180, 205, 205, 216, 216, 229, 229, 243, 243, 268, 268, 284, 284, 324, 324, 324, 324, 340, 340, 342, 342, 363, 363, 370, 370, 374, 374, 491, 491, 496, 496, 578, 578, 582, 582, 616, 616, 620, 620, 738, 738, 747, 747, 772, 772, 776, 776, 793, 793, 797, 797, 842, 842, 845, 845, 903, 903, 910, 910, 1148, 1148, 1149, 1149, 1626, 1626, 1638, 1638, 3191, 3191, 3193, 3193, 3221, 3221, 3222, 3222, 3528, 3528, 3535, 3535]}, "dispersion_cm-1": {"(ζ, 0, 0)": {"ζ = 0": [0, 0, 0, 62, 67, 81, 83, 86, 89, 99, 115, 117, 117, 122, 133, 138, 139, "…", 3306, 3523, 3529, 3529, 3533], "ζ = 1/4*": [22, 34, 52, 62, 76, 81, 86, 91, 95, 98, 105, 112, 118, 119, 128, "…", 3287, 3524, 3526, 3531, 3535], "ζ = 1/2": [40, 59, 61, 73, 76, 85, 87, 92, 93, 101, 102, 104, 111, 122, 127, "…", 3265, 3525, 3525, 3529, 3538]}, "(0, ζ, 0)": {"ζ = 0": [0, 0, 0, 62, 67, 82, 83, 84, 89, 98, 116, 117, 117, 128, 133, 138, 139, "…", 3239, 3523, 3529, 3531, 3557], "ζ = 1/4*": [30, 36, 39, 66, 66, 72, 87, 91, 93, 99, 103, 113, 116, 118, 125, "…", 3233, 3524, 3528, 3533, 3552], "ζ = 1/2": [52, 52, 55, 55, 76, 76, 91, 91, 98, 98, 100, 100, 106, 106, 126, 126, 152, 152, 158, 158, 179, 179, 192, 192, 210, 210, 213, 213, 222, 222, "…", 3202, 3202, 3214, 3214, 3227, 3227, 3526, 3526, 3541, 3541]}, "(0, 0, ζ)": {"ζ = 0": [0, 0, 0, 62, 67, 81, 83, 85, 89, 98, 115, 117, 117, 122, 133, 138, 139, "…", 3257, 3523, 3529, 3529, 3549], "ζ = 1/4*": [20, 33, 40, 58, 64, 75, 76, 94, 94, 101, 107, 108, 115, 122, 129, "…", 3253, 3524, 3526, 3534, 3546], "ζ = 1/2": [40, 40, 57, 57, 70, 70, 82, 82, 94, 94, 103, 103, 117, 117, 136, 136, 146, 146, 160, 160, 175, 175, 200, 200, 206, 206, 210, 210, 220, 220, "…", 3196, 3196, 3212, 3212, 3244, 3244, 3524, 3524, 3539, 3539]}}, "density_of_states": {"bin_width_cm-1": 200, "percent_of_modes": [23, 26, 8, 14, 10, 4, 0, 0, 4, 0, 0, 0, 0, 0, 0, 4, 4, 4]}, "mean_frequency_cm-1": 828, "mean_frequency_by_element_cm-1": {"Co": 203, "H": 1664, "Se": 246, "O": 425}, "debye_temperature_of_the_mean_frequency_K": 1588, "widest_gap_cm-1": 1542, "branch_groups": [{"branches": 50, "range_cm-1": [0, 399], "kinetic_energy_percent": {"O": 65, "Se": 19, "Co": 12}}, {"branches": 4, "range_cm-1": [477, 526], "kinetic_energy_percent": {"O": 83}}, {"branches": 8, "range_cm-1": [571, 644], "kinetic_energy_percent": {"H": 50, "O": 41}}, {"branches": 16, "range_cm-1": [731, 859], "kinetic_energy_percent": {"H": 48, "O": 45}}, {"branches": 4, "range_cm-1": [892, 953], "kinetic_energy_percent": {"H": 90}}, {"branches": 4, "range_cm-1": [1126, 1167], "kinetic_energy_percent": {"H": 92}}, {"branches": 4, "range_cm-1": [1618, 1641], "kinetic_energy_percent": {"H": 94}}, {"branches": 8, "range_cm-1": [3183, 3311], "kinetic_energy_percent": {"H": 94}}, {"branches": 4, "range_cm-1": [3523, 3557], "kinetic_energy_percent": {"H": 94}}], "zero_point_energy_meV_per_atom": 154.0, "vibrational_free_energy_meV_per_atom": {"50 K": 154, "100 K": 152, "200 K": 144, "298 K": 130, "600 K": 61, "1000 K": -77}, "vibrational_entropy_J_per_K_mol_atoms": {"50 K": 1.6, "100 K": 4.7, "200 K": 10.8, "298 K": 15.9, "600 K": 27.7, "1000 K": 38.0}, "isochoric_heat_capacity_J_per_K_mol_atoms": {"50 K": 2.9, "100 K": 6.5, "200 K": 11.3, "298 K": 14.4, "600 K": 19.0, "1000 K": 21.2}, "isochoric_specific_heat_at_298_K_J_per_g_K": 0.697, "mean_on_site_force_constant_N_per_m": {"Co": 186, "H": 245, "Se": 551, "O": 354}, "rms_displacement_along_one_axis_at_298_K_Å": {"Co": 0.107, "H": 0.178, "Se": 0.114, "O": 0.139}, "rms_displacement_along_one_axis_at_0_K_Å": {"Co": 0.045, "H": 0.135, "Se": 0.043, "O": 0.069}, "rms_displacement_by_axis_at_298_K_Å": {"Co": {"a": 0.094, "b": 0.11, "c": 0.107}, "H": {"a": 0.174, "b": 0.178, "c": 0.178}, "Se": {"a": 0.104, "b": 0.12, "c": 0.116}, "O": {"a": 0.122, "b": 0.139, "c": 0.151}}}, "ground_state": {"method": "r²SCAN+U+rVV10", "program": "dft", "energy_above_hull_meV_per_atom": 0, "magnetic_order": "ferromagnetic", "kind_of_order_is_decided_in_this_method": false}, "notes_on_the_results": {"notes": ["The zone's boundary is listed only where a wave doubles the cell. The softest mode there has 49% of its kinetic energy on Se, 37% on O and 12% on Co, and moves the atoms mostly along a.", "The forces are those of its calculated ferromagnetic order at 0 K.", "The remaining notes are on the crystal's structure and ground state.", "The magnetic order is undecided, since the lowest states are too close to rank with confidence.", "The gap depends on the order: in r²SCAN+U+rVV10 and on the same k-points, another state, with opposed spins and no net moment, has a gap that is 0.17 eV wider."]}, "run_times": {"this_property": ["r²SCAN+U+rVV10 single point, 240 runs (spin-polarised): from 20 s (34 atoms, 48 k-points) to 2.8 min (68 atoms, 24 k-points) on 16 vCPUs, summing to 4.9 h.", "PBEsol+U single point, 2 runs (34 atoms, 30 k-points, spin-polarised): 19 to 27 s each on 4 vCPUs (AMD EPYC).", "PBEsol+U search for the lowest filling of the orbitals (34 atoms, 8 k-points, spin-polarised, light settings): 59 s on 4 vCPUs (AMD EPYC).", "PBEsol+U relaxation, 2 runs (34 atoms, spin-polarised): 25 s (120 k-points, 2 steps) and 36 s (30 k-points, 13 steps) on 16 vCPUs (AMD EPYC).", "PBEsol+U single point with band energies, 2 runs (34 atoms, 120 k-points, spin-polarised): 19 s (bands at 5 k-points) and 39 s (bands at 85 k-points) on 16 vCPUs (AMD EPYC).", "PBEsol+U DFPT permittivity and Born charges with their ground state (34 atoms, 30 k-points, further k-points of its own for the field's response, spin-polarised): 2.0 min on 16 vCPUs (AMD EPYC).", "phonopy, phonon spectrum and thermal properties from given force constants (34 atoms): 11 s on 4 vCPUs (AMD EPYC).", "phonopy, phonon density of states from given force constants (34 atoms): 5 s on 4 vCPUs (AMD EPYC).", "phonopy, phonon dispersion from given force constants (34 atoms): 2 s on 4 vCPUs (AMD EPYC).", "Together these used 80 vCPU-hours."]}}